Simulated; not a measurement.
{"formula": "V6ZnGa", "space_group": "Amm2", "property": "Bader charges", "method": {"name": "r²SCAN, with Bader's analysis of the density", "program": "our DFT code", "known_error": "In our tests on over 100 crystals, our DFT code's and VASP's mean charges of an element differed by 0.01 e in the median, and by about 0.3 e at most, in perchlorates, where our DFT code's match a calculation with all the electrons."}, "notes": ["Sites are numbered by element in the order of the structure's list, and are given only where an element's atoms differ by 0.05 e or more.", "A Bader charge is not an oxidation state: in a salt it's usually smaller, and in an alloy it also counts how the atoms share the space.", "Our own script averages the atoms' charges, and gives any maximum of the density on a bond between two like atoms of a non-metal or metalloid to those atoms.", "Electrons between the atoms, as in an electride, count as an atom's unless the density has a maximum there."], "caution": "The crystal's structure or ground state is in some doubt; see the notes after the results.", "values": {"mean_charges_e": {"V": 0.35, "Zn": -0.94, "Ga": -1.14}, "charges_of_unlike_sites_e": {"V1": 0.26, "V2": 0.24, "V3": 0.4, "V4": 0.39}, "mean_basin_volumes_Å3": {"V": 12.5, "Zn": 15.7, "Ga": 17.3}}, "structure": {"cell": {"a": 4.292, "b": 5.73, "c": 8.778}, "sites": [["V", "2a", 0, 0, 0], ["V", "2b", 0.5, 0, 0.2641], ["V", "4d", 0, 0.2475, 0.739], ["V", "4e", 0.5, 0.2458, 0.5281], ["Zn", "2a", 0, 0, 0.4796], ["Ga", "2b", 0.5, 0, 0.7877]], "relaxed_in": "r²SCAN", "starting_structure": "a calculated one from the Alexandria database"}, "ground_state": {"method": "r²SCAN", "program": "our DFT code", "energy_above_hull_meV_per_atom": 44, "magnetic_order": "antiferromagnetic"}, "notes_on_the_results": {"notes": ["The remaining notes are on the crystal's structure and ground state.", "DFT often gives a metal weak moments that the real one lacks, so this one's may not be real."]}, "run_times": {"this_property": ["Our DFT code, r²SCAN single point with Bader charges (8 atoms, 768 k-points, spin-polarised): 2.1 min on 16 vCPUs (AMD EPYC)."]}}